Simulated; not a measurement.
{"formula": "Zr2V3Si", "space_group": "P6_3/mmc", "property": "orbital make-up of the electronic states", "method": {"name": "r²SCAN, with Löwdin's projections of the states", "program": "our DFT code", "known_error": "In our tests on 61 crystals, our DFT code and VASP agreed within 0.05 eV on a centre and 1 point on a share nine times in ten, but another choice of orbitals often changes a share by 10 to 60% of itself, and typically moves a centre by 0.1 eV, or by 0.3 for an early metal's d and 0.7 for a metal's p."}, "notes": ["Our DFT code projects the states on free atoms' orbitals, made orthogonal by Löwdin's method, and our own script averages over energy, so counts and shares are approximate.", "A shell's centre is the mean energy of the middle 80% of its filled states, over all its element's atoms, and its marks are the means around their 10% and 90% points. Its count includes its share of the bonds, so a formally empty shell has one too.", "Energies are from the Fermi level, and states are counted down to −17 eV. A shell may have gaps between its marks, so its centre is a mean and needn't be a level. Weight in a distant band can pull a mark far out, and the centre too.", "Densities of states are of both spins, and are converged to about 5%, except beside narrow peaks and in dips. Those at the Fermi level are averaged over about 0.1 eV, so beside a steep edge they take in its tail.", "The rest of the states lies in shells that aren't named, such as most elements' outer s, or in no orbital, as between the atoms. Most metals' empty p shells aren't projected on, so their neighbours' counts and shares take in part of that weight.", "The remaining notes are on the crystal's structure and ground state.", "r²SCAN can give a metal moments that are too large, or that the real one lacks, and can choose the wrong order."], "caution": "The crystal's structure or ground state is in some doubt; see the notes after the results.", "structure": {"cell": {"a": 5.209, "c": 8.552}, "sites": [["Zr", "4f", "1/3", "2/3", 0.0563], ["V", "6h", 0.8265, 0.653, 0.25], ["Si", "2a", 0, 0, 0]], "relaxed_in": "r²SCAN", "starting_structure": "a calculated one from the Alexandria database"}, "values": {"filled_shells": {"Zr 4d": {"electrons_per_atom": 3.1, "centre_eV": -1.5, "lower_mark_eV": -3.8, "upper_mark_eV": -0.3}, "V 3d": {"electrons_per_atom": 3.9, "centre_eV": -1.29, "lower_mark_eV": -3.0, "upper_mark_eV": -0.4}, "Si 3p": {"electrons_per_atom": 3.2, "centre_eV": -3.14, "lower_mark_eV": -4.7, "upper_mark_eV": -0.9}}, "states_at_the_fermi_level_per_eV_per_atom": 0.63, "mean_states_per_eV_per_atom_in_ranges_from_the_fermi_level": {"−1.5 to 0 eV": 1.47, "−0.3 to 0 eV": 0.98, "0 to 0.3 eV": 0.77, "0 to 1.5 eV": 0.76}, "shares_at_the_fermi_level_percent": {"V 3d": 49, "Zr 4d": 34, "Si 3p": 5, "the rest": 13}, "states_at_the_fermi_level_per_eV_per_atom_of_its_element": {"Zr 4d": 0.63, "V 3d": 0.61, "Si 3p": 0.18}}, "ground_state": {"method": "r²SCAN", "program": "our DFT code", "energy_above_hull_meV_per_atom": 93, "magnetic_order": "ferrimagnetic"}, "repeats": [{"of": "the analysis of the shells", "report": ["Our own script projected VASP's r²SCAN states of our DFT code's structure on free atoms' orbitals, made orthogonal by Löwdin's method, so counts and shares are approximate.", "Filled states per atom, of the shells that this analysis covers, with their centre, and in brackets their mean energies around the 10% and the 90% mark: Zr 4d, 3.1 electrons at −1.51 eV (−3.81 to −0.34); V 3d, 3.9 electrons at −1.28 eV (−2.99 to −0.36); Si 3p, 3.2 electrons at −3.14 eV (−4.69 to −0.86).", "Energies are from the Fermi level, and states are counted down to −17 eV. A shell may have gaps between its marks, and a little weight in a distant band can pull either one far out."]}, {"of": "the analysis of the Fermi level", "report": ["Our own script projected VASP's r²SCAN states of our DFT code's structure on free atoms' orbitals, made orthogonal by Löwdin's method, so counts and shares are approximate.", "States at the Fermi level, per eV and per atom of each element: Zr 4d 0.625, V 3d 0.605 and Si 3p 0.175. So the states there are 34% Zr 4d, 49% V 3d, 5% Si 3p and 13% in other orbitals.", "All the states, of both spins, per eV and atom: 0.621 at the Fermi level. Below it they average 0.993 over 0.3 eV and 1.470 over 1.5 eV, and above it 0.765 and 0.757.", "Within 1.5 eV of the Fermi level, and averaged over about 0.1 eV, that density is highest (2.02) at −0.95 eV, and stays above half of that from −1.58 to −0.18 eV, which reaches beyond those 1.5 eV. It is lowest (0.55) at +1.20 eV."]}], "notes_on_the_results": {"notes": ["Within 1.5 eV of the Fermi level the density of states, per eV and atom and averaged over about 0.1 eV, is highest (2.03) at −0.95 eV. It stays above half of that from −1.58 to −0.18 eV, which reaches beyond those 1.5 eV. Within 1.5 eV of the Fermi level it is lowest (0.56) at +1.20 eV.", "The remaining notes are on the crystal's structure and ground state.", "A non-collinear magnetic order, of which none was calculated, is likely to be lower.", "In its magnetic order, a distortion shifts atoms by up to 0.02 Å, which is averaged out in the structure that is given."]}, "run_times": {"this_property": ["Our DFT code, r²SCAN single point with density of states (12 atoms, 256 k-points, 1,800-point k-mesh for the density of states, spin-polarised): 1.8 min on 16 vCPUs (Intel Xeon)."]}}